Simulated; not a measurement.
{"formula": "YMg2", "space_group": "Fd-3m", "property": "orbital make-up of the electronic states", "method": {"name": "r²SCAN, with Löwdin's projections of the states", "program": "our DFT code", "known_error": "In our tests on 61 crystals, our DFT code and VASP agreed within 0.05 eV on a centre and 1 point on a share nine times in ten, but another choice of orbitals often changes a share by 10 to 60% of itself, and typically moves a centre by 0.1 eV, or by 0.3 for an early metal's d and 0.7 for a metal's p."}, "notes": ["Our DFT code projects the states on free atoms' orbitals, made orthogonal by Löwdin's method, and our own script averages over energy, so counts and shares are approximate.", "A shell's centre is the mean energy of the middle 80% of its filled states, over all its element's atoms, and its marks are the means around their 10% and 90% points. Its count includes its share of the bonds, so a formally empty shell has one too.", "Energies are from the Fermi level, and states are counted down to −17 eV. A shell may have gaps between its marks, so its centre is a mean and needn't be a level. Weight in a distant band can pull a mark far out, and the centre too.", "Densities of states are of both spins, and are converged to about 5%, except beside narrow peaks and in dips. Those at the Fermi level are averaged over about 0.1 eV, so beside a steep edge they take in its tail.", "The rest of the states lies in shells that aren't named, such as most elements' outer s, or in no orbital, as between the atoms. Most metals' empty p shells aren't projected on, so their neighbours' counts and shares take in part of that weight.", "The d shell of Y is wide enough to take in part of the neighbours' states, so its weight in the filled states and at the Fermi level can be too high."], "values": {"filled_shells": {"Y 4d": {"electrons_per_atom": 2.4, "centre_eV": -1.16, "lower_mark_eV": -3.1, "upper_mark_eV": -0.2}}, "states_at_the_fermi_level_per_eV_per_atom": 0.96, "mean_states_per_eV_per_atom_in_ranges_from_the_fermi_level": {"−1.5 to 0 eV": 0.65, "−0.3 to 0 eV": 0.72, "0 to 0.3 eV": 1.25, "0 to 1.5 eV": 0.74}, "shares_at_the_fermi_level_percent": {"Y 4d": 63, "the rest": 37}, "states_at_the_fermi_level_per_eV_per_atom_of_its_element": {"Y 4d": 1.81}}, "structure": {"origin_choice": 2, "cell": {"a": 8.55}, "sites": [["Y", "8a", 0.125, 0.125, 0.125], ["Mg", "16d", 0.5, 0.5, 0.5]], "relaxed_in": "r²SCAN", "starting_structure": "a calculated one from the Open Quantum Materials Database"}, "ground_state": {"method": "r²SCAN", "program": "our DFT code", "energy_above_hull_meV_per_atom": 0, "magnetic_order": "none"}, "notes_on_the_results": {"notes": ["Within 1.5 eV of the Fermi level the density of states, per eV and atom and averaged over about 0.1 eV, is highest (1.41) at +0.30 eV. It stays above half of that from −0.13 to +0.68 eV. Within 1.5 eV of the Fermi level it is lowest (0.075) at +1.20 eV."]}, "run_times": {"this_property": ["Our DFT code, r²SCAN single point with density of states (6 atoms, 7×7×7 k-mesh, 13×13×13 k-mesh for the density of states): 11 s on 4 vCPUs (AMD EPYC)."]}}